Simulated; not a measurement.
{"formula": "LiInSe2", "space_group": "I-42d", "property": "Pockels effect", "method": {"name": "r²SCAN perturbation theory for χ⁽²⁾, the Raman tensors and the Born charges, and r²SCAN+rVV10 finite displacements for the vibrations at Γ, in a clamped cell at 0 K and at low optical frequency", "program": "The DFT code, with our own scripts for combining those by Veithen, Gonze and Ghosez's formula", "known_error": "In our tests on ten bulk crystals with gaps over 1.5 eV in r²SCAN, a main entry was typically 16% from the measured one and 0.6 to 1.3 times it, but three or four times off against films of AlN and GaN, and other entries were rougher."}, "notes": ["r is in Voigt's notation, with x, y and z along a, b and c. Symmetry gives the entries that aren't listed, and all change sign in the inverted crystal.", "Each largest value is over all polarisations of the light and directions of the field. The field's sense, which isn't given, is the one that makes r positive, and its parts' signs follow that.", "A field E changes the refractive index n by −n³rE/2.", "A direction in square brackets is a lattice vector's.", "The remaining notes are on the crystal's structure and ground state.", "The gap in r²SCAN+rVV10 is typically 20 to 30% too narrow, by our tests."], "structure": {"cell": {"a": 5.948, "c": 11.687}, "sites": [["Li", "4a", 0, 0, 0], ["In", "4b", 0, 0, 0.5], ["Se", "8d", 0.241, 0.25, 0.125]], "relaxed_in": "r²SCAN+rVV10", "starting_structure": "a calculated one from the Materials Project"}, "values": {"largest_r_pm_per_V": 3.78, "largest_n3r_pm_per_V": 45.9, "largest_n3r_over_the_permittivity_along_the_field_pm_per_V": 5.39, "of_the_largest_r": {"light_polarised": "along [110]", "field": "along c", "electrons_part_pm_per_V": 2.88, "ions_part_pm_per_V": 0.89, "clamped_permittivity_along_the_field": 9.13, "vibrations_that_give_most": [{"frequency_cm-1": 80, "part_pm_per_V": 2.38, "kinetic_energy": "66% on Se and 28% on In"}, {"frequency_cm-1": 206, "part_pm_per_V": -1.21, "kinetic_energy": "69% on Se and 31% on In"}]}, "of_the_largest_n3r": {"light_polarised": "at θ = 69° from z and φ = 45° from x", "field": "at θ = 30° from z and φ = 45° from x", "refractive_index": 2.302, "r_pm_per_V": 3.76, "electrons_part_pm_per_V": 3.08, "ions_part_pm_per_V": 0.68, "vibrations_that_give_most": [{"frequency_cm-1": 80, "part_pm_per_V": 1.79, "kinetic_energy": "66% on Se and 28% on In"}, {"frequency_cm-1": 206, "part_pm_per_V": -0.91, "kinetic_energy": "69% on Se and 31% on In"}]}, "of_the_largest_n3r_over_the_permittivity": {"light_polarised": "at θ = 58° from z and φ = 45° from x", "field": "at θ = 52° from z and φ = 45° from x", "refractive_index": 2.312, "r_pm_per_V": 3.62, "electrons_part_pm_per_V": 3.2, "ions_part_pm_per_V": 0.42, "clamped_permittivity_along_the_field": 8.29, "vibrations_that_give_most": [{"frequency_cm-1": 80, "part_pm_per_V": 1.06, "kinetic_energy": "66% on Se and 28% on In"}, {"frequency_cm-1": 84, "part_pm_per_V": 0.61, "kinetic_energy": "65% on Se and 32% on In"}]}, "r_pm_per_V": {"r63": -3.77, "r41": -2.75}, "electrons_parts_pm_per_V": {"r63": -2.88, "r41": -2.71}, "ions_parts_pm_per_V": {"r63": -0.89, "r41": -0.04}, "refractive_indices_for_light_polarised": {"across c": 2.293, "along c": 2.362}}, "measured": ["Measured on LiInSe2 (Pna21): refractive index 2.4758 (single crystal, at 600 nm, greatest principal value, as-grown crystal, n_Z).", "Measured on LiInSe2 (Pna21): refractive index 2.6035 (single crystal, at 500 nm, greatest principal value, as-grown crystal, n_Z).", "Measured on LiInSe2 (Pna21): refractive index 2.4331 (single crystal, at 650 nm, middle principal value, as-grown crystal, n_Y).", "Measured on LiInSe2 (Pna21): refractive index 2.339 (single crystal, at 1000 nm, middle principal value, as-grown crystal, n_Y).", "Measured on LiInSe2 (Pna21): refractive index 2.253 (single crystal, at 2000 nm, least principal value, as-grown crystal, n_X).", "Measured on LiInSe2 (Pna21): refractive index 2.4422 (single crystal, at 650 nm, greatest principal value, as-grown crystal, n_Z)."], "ground_state": {"method": "r²SCAN+rVV10", "program": "dft", "energy_above_hull_meV_per_atom": 0, "magnetic_order": "none"}, "notes_on_the_results": {"notes": ["The electrons' response keeps r²SCAN's own gap, which is about 2.2 eV on its k-mesh, though a mesh can miss the band edges. The cell is clamped, as above its acoustic resonances, so the part that a piezoelectric strain adds is left out."]}, "run_times": {"this_property": ["r²SCAN DFPT Raman tensors and χ⁽²⁾ with their ground state (8 atoms, 4×4×4 k-mesh, 6×6×6 k-mesh for the density and further k-points of its own for the field's response): 65 s on 16 vCPUs (AMD EPYC).", "r²SCAN+rVV10 finite-difference Γ-point phonons with their ground state (8 atoms, 75 k-points): 32 s on 16 vCPUs (AMD EPYC).", "r²SCAN DFPT permittivity and Born charges with their ground state (8 atoms, 75 k-points, further k-points of its own for the field's response): 53 s on 4 vCPUs (AMD EPYC).", "Together these used 29 vCPU-minutes."]}}